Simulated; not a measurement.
{"formula": "Co2RhSe4", "space_group": "P-1", "property": "plasma frequency and Fermi velocity", "method": {"name": "r²SCAN", "program": "The DFT code and BoltzTraP2 26.3.1", "known_error": "In our tests on 28 metals, its plasma frequencies missed the measured ones by 13% in the median and were mostly too high, most of all in the magnets Fe and FeSn, at 1.7 and 2.6 times the measured."}, "notes": ["BoltzTraP2 interpolated the bands from 1250 irreducible k-points. The sums over the Fermi surface are at 300 K, without spin–orbit coupling. The plasma frequency is Drude's, unscreened. All electrons are taken to have one mean free path λ, which isn't calculated. Correlations that make electrons heavier are left out.", "These are the figures of the magnetic order that is given, and can change much with that order.", "The remaining notes are on the crystal's structure and ground state.", "Without a U, r²SCAN can turn an insulating sulfide or selenide with moments into a metal, as r²SCAN did GaV₄S₈ in our tests, though most such metals had no gap in HSE06 either.", "r²SCAN can give a metal moments that are too large, or that the real one lacks, and can choose the wrong order."], "structure": {"cell": {"a": 3.82, "b": 5.992, "c": 6.03, "alpha": 66.06, "beta": 76.98, "gamma": 86.21}, "sites": [["Co", "2i", 0.3768, 0.3242, 0.4401], ["Rh", "1a", 0, 0, 0], ["Se", "2i", 0.0754, 0.4503, 0.7645], ["Se", "2i", 0.4044, 0.0279, 0.2637]], "relaxed_in": "r²SCAN", "starting_structure": "a calculated one from the Alexandria database"}, "values": {"plasma_frequency_eV": 2.08, "rms_fermi_velocity_1e5_m_per_s": 2.89, "resistivity_times_mean_free_path_1e-16_ohm_m2": 36.2, "lowest_plasma_frequency_eV": 1.09, "highest_plasma_frequency_eV": 2.86, "resistivity_times_mean_free_path_along_best_axis_1e-16_ohm_m2": 19.8, "resistivity_times_mean_free_path_along_worst_axis_1e-16_ohm_m2": 98.3}, "ground_state": {"method": "r²SCAN", "program": "dft", "energy_above_hull_meV_per_atom": 42, "magnetic_order": "antiferromagnetic"}, "notes_on_the_results": {"notes": ["The plasma frequency is 2.86 eV at 4° from [10−1], 1.89 at 22° from [101] and 1.09 normal to the ac plane, with a root mean square of 2.08. On their own k-mesh, these sums have 0.35 states per eV and atom at the Fermi level.", "The resistivity times λ is 19.8 × 10⁻¹⁶ Ω m² at 2° from [10−1], 45.3 at 21° from a and 98.3 at 3° from the normal to the ac plane, with a harmonic mean of 36.2."]}, "run_times": {"this_property": ["r²SCAN single point with band energies, 7 runs (14 atoms, 416 k-points, spin-polarised): from 68 s (bands at 170 k-points) to 99 s (bands at 320 k-points) on 16 vCPUs (AMD EPYC), summing to 9.9 min.", "BoltzTraP2, band interpolation and Boltzmann transport, 3 runs (14 atoms, 12 bands): from 4 s (170 irreducible k-points) to 9 s (1,250 irreducible k-points) on 4 vCPUs (AMD EPYC), summing to 17 s.", "Together these used 2.7 vCPU-hours."]}}